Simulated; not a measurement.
{"formula": "Pb8Te", "space_group": "I4/mmm", "property": "plasma frequency and Fermi velocity", "method": {"name": "r²SCAN", "program": "The DFT code and BoltzTraP2 26.3.1", "known_error": "In our tests on 28 metals, its plasma frequencies missed the measured ones by 13% in the median and were mostly too high, most of all in the magnets Fe and FeSn, at 1.7 and 2.6 times the measured."}, "notes": ["BoltzTraP2 interpolated the bands from 513 irreducible k-points. The sums over the Fermi surface are at 300 K, without spin–orbit coupling. The plasma frequency is Drude's, unscreened. All electrons are taken to have one mean free path λ, which isn't calculated. Correlations that make electrons heavier are left out."], "structure": {"cell": {"a": 10.508, "c": 5.087}, "sites": [["Pb", "8h", 0.3304, 0.3304, 0], ["Pb", "8i", 0.3334, 0, 0], ["Te", "2a", 0, 0, 0]], "relaxed_in": "r²SCAN", "starting_structure": "a calculated one from the Alexandria database"}, "values": {"plasma_frequency_eV": 6.13, "rms_fermi_velocity_1e5_m_per_s": 9.59, "resistivity_times_mean_free_path_1e-16_ohm_m2": 13.5, "lowest_plasma_frequency_eV": 6.07, "highest_plasma_frequency_eV": 6.25, "resistivity_times_mean_free_path_along_best_axis_1e-16_ohm_m2": 12.6, "resistivity_times_mean_free_path_along_worst_axis_1e-16_ohm_m2": 14.0}, "ground_state": {"method": "r²SCAN", "program": "dft", "energy_above_hull_meV_per_atom": 105, "magnetic_order": "none"}, "notes_on_the_results": {"notes": ["The plasma frequency is 6.07 eV in the ab plane and 6.25 along c, with a root mean square of 6.13. On their own k-mesh, these sums have 0.49 states per eV and atom at the Fermi level.", "The resistivity times λ is 14.0 × 10⁻¹⁶ Ω m² in the ab plane and 12.6 along c, with a harmonic mean of 13.5."]}, "run_times": {"this_property": ["r²SCAN single point with band energies (9 atoms, 160 k-points, bands at 42 k-points): 13 s on 4 vCPUs (AMD EPYC).", "r²SCAN single point with band energies, 6 runs (9 atoms, 160 k-points): from 14 s (bands at 110 k-points) to 52 s (bands at 513 k-points) on 16 vCPUs (AMD EPYC), summing to 2.3 min.", "BoltzTraP2, band interpolation and Boltzmann transport, 4 runs (9 atoms): from 9 s (6 bands, 110 irreducible k-points) to 11 s (7 bands, 42 irreducible k-points) on 4 vCPUs (AMD EPYC), summing to 40 s.", "Together these used 41 vCPU-minutes."]}}